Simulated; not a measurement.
{"formula": "Ge2SeS", "space_group": "Pmc2_1", "property": "doping limits", "method": {"name": "r²SCAN+rVV10 supercells of the charged native defects, at one k-point, corrected for their size, and set against HSE06's band edges", "program": "VASP 6.6.1, with our DFT code for the band edges and the permittivity, and pydefect 0.10.1 for the correction", "known_error": "Where two crystals' limits differed by 0.75 eV or more, the one with the lower value had reached the higher measured carrier density in 26 of 26 p-type pairs, mostly against three oxides, and 36 of 47 n-type ones, and in wide gaps the limits can be too hopeful by 0.7 eV or more."}, "notes": ["The limits are from vacancies of Ge, Se and S; interstitial Ge, Se and S; the antisites S on Ge, Se on Ge, Ge on S and Ge on Se. Net charges are in brackets, with any spin. With its electrons paired, each is taken at its usual charges. Unpaired electrons are tried where one of those states has a level for them. A listed state needn't be the defect's stable one anywhere in the gap, and at a high charge may include carriers that the host traps beside it. The supercell has 48 atoms, and its images lie 9.7 Å apart. There, at one mean-value k-point, away from Γ, VASP relaxed 37 defect structures with PBEsol, and then, with r²SCAN+rVV10, each defect's best at each charge that it held. A relaxation stops, often at its first step in the second functional, once it is predicted to gain under 4 meV more in the first or 8 meV in the second, and that gain is counted. One that runs out of steps may have up to 50 meV left. The size correction (after Kumagai and Oba) uses a static permittivity of 17 to 22 by axis.", "A limit is the Fermi level at which the first of these native defects costs nothing, and says nothing of whether a dopant dissolves or is shallow.", "The remaining notes are on the crystal's structure and ground state.", "The gap in r²SCAN+rVV10 is typically 20 to 30% too narrow, by our tests."], "values": {"host_band_gap_eV": 1.55, "p_type_limit_above_valence_band_eV": null, "n_type_limit_below_conduction_band_eV": 0.62, "growth_for_these_limits": "the only one that competing phases leave"}, "structure": {"cell": {"a": 3.703, "b": 4.499, "c": 10.748}, "sites": [["Ge", "2a", 0, 0.1086, 0], ["Ge", "2b", 0.5, 0.3558, 0.2485], ["Se", "2a", 0, 0.2617, 0.7685], ["S", "2b", 0.5, 0.2392, 0.4682]], "relaxed_in": "r²SCAN+rVV10", "starting_structure": "a calculated one from the Materials Project"}, "ground_state": {"method": "r²SCAN+rVV10", "program": "our DFT code", "energy_above_hull_meV_per_atom": 31, "magnetic_order": "none"}, "notes_on_the_results": {"notes": ["Aligned by the mean electrostatic potential, HSE06's valence-band top lies 0.11 eV below r²SCAN+rVV10's, and its conduction-band bottom 0.21 eV above r²SCAN+rVV10's, whose gap is 1.24 eV with the supercell's settings. The chemical potentials are bounded by the crystal's competing phases, calculated in our DFT code with r²SCAN+rVV10 at 0 K. Any lower form of its own formula is ignored. These energies put the crystal 31 meV per atom above its competing phases of other formulas, so it is taken as level with them, which narrows the chemical potentials' range or fixes them.", "p-type limit: not settled, since the whole cell rearranged around one form of interstitial Ge (4+) and one form of interstitial Ge (3+, spin 1/2), which might pin first. The structures that did settle put it at −0.40 eV or more, counted from the valence-band top into the gap. Only with the Fermi level at that value would interstitial Ge (4+) and the S vacancy (3+, spin 1/2) cost nothing. This is with chemical potentials, counted from the elements at 0 K, of 0.00 eV for Ge, −0.48 eV for Se and −0.60 eV for S, in equilibrium with elemental Ge, solid GeS₂ from the Materials Project and solid GeSe from Alexandria. The limit depends on how stable solid GeSe really is, for which only a predicted structure was used.", "In that growth, with the Fermi level at the valence-band top, the formation energies, in the order in which the donors would pin it, are 1.62 eV for interstitial Ge (4+), 1.22 eV for the S vacancy (3+, spin 1/2), 0.86 eV for interstitial Ge (2+), 0.89 eV for the S vacancy (2+), 0.96 eV for the Se vacancy (2+), 1.52 eV for interstitial Ge (3+, spin 1/2), 1.99 eV for Se on Ge (2+), 2.28 eV for S on Ge (2+), 1.34 eV for the Se vacancy (+, spin 1/2), 1.54 eV for the S vacancy (+, spin 1/2), 1.98 eV for Se on Ge (+, spin 1/2) and 2.07 eV for S on Ge (+, spin 1/2). Where a defect costs more at a greater charge, by these energies it never takes that charge with the Fermi level in the gap. Interstitial Ge (4+) has 1 S at 2.22 Å, 2 Se at 2.36 to 2.40 Å and 1 Ge at 2.49 Å, and one Ge atom has moved 1.3 Å away from it.", "n-type limit: 0.62 eV, counted from the conduction-band bottom into the gap. With the Fermi level there, the Ge vacancy (2−) costs nothing. This is in the same growth.", "In that growth, with the Fermi level at the conduction-band bottom, the formation energies, in the order in which the acceptors would pin it, are −1.23 eV for the Ge vacancy (2−), −0.09 eV for Ge on Se (2−), 0.06 eV for the Ge vacancy (−, spin 1/2), 0.36 eV for Ge on S (2−), 0.57 eV for the Se vacancy (2−), 0.77 eV for the S vacancy (2−), 1.22 eV for interstitial S (2−), 0.86 eV for Ge on Se (−, spin 1/2), 0.95 eV for Ge on S (−, spin 1/2), 1.02 eV for the Se vacancy (−, spin 1/2), 1.27 eV for the S vacancy (−, spin 1/2) and 2.10 eV for interstitial S (−, spin 1/2). For a lower form of interstitial S (2−) and interstitial Se (2−) there is only a rough estimate from PBEsol, by which each would pin the Fermi level later. Around the Ge vacancy (2−), its nearest S (at first 2.42 Å away) moves by under 0.05 Å on average, and its 2 nearest Se (at first 2.54 Å away) move about 0.05 Å inwards.", "A hole or an electron in a wide orbital that is made of a band's own states is taken to move with that band's edge from r²SCAN to HSE06. The formation energies above include that change, which is 0.11 eV for the S vacancy (3+, spin 1/2), 0.11 eV for S on Ge (+, spin 1/2), 0.11 eV for Se on Ge (+, spin 1/2) and 0.11 eV for the Ge vacancy (−, spin 1/2)."]}, "run_times": {"this_property": ["Our DFT code, r²SCAN single point, 2 runs (8 atoms): 10 s (60 k-points) and 10 s (210 k-points) on 4 vCPUs (Intel Xeon 6975P-C).", "Our DFT code, r²SCAN single point with band energies, 5 runs (8 atoms): from 6 s (60 k-points, bands at 10 k-points) to 17 s (60 k-points, bands at 84 k-points) on 4 vCPUs, summing to 50 s.", "Our DFT code, HSE06 single point with band energies (8 atoms, 96 k-points, bands at 4 k-points): 69 s on 16 vCPUs (AMD EPYC).", "Our DFT code, r²SCAN DFPT Γ-point phonons, permittivity and Born charges with their ground state (8 atoms, 120 k-points, 360-point k-mesh for the density and further k-points of its own for the field's response): 1.8 min on 16 vCPUs (AMD EPYC).", "pydefect, finite-size charge corrections, 61 runs: 2 to 4 s each on 4 vCPUs, summing to 2.3 min.", "Its runs, timed or not, include those on the perfect crystal, and any on an element, but not those behind its hull of competing phases."]}}